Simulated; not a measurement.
{"formula": "Yb2MnS4", "space_group": "Fd-3m", "property": "surface energy and work function", "of": {"face": "(1 0 0)", "terminations": ["half a plane of Mn, with Yb2S4 at 1.37 Å beneath it as cut", "half a plane of Mn, with Yb2S4 at 1.37 Å beneath it as cut"]}, "method": {"name": "r²SCAN on a slab", "program": "dft", "known_error": "In our r²SCAN tests on four faces of Fe and Ni, work functions were 0.25 to 1.0 eV too low, and Fe's mean surface energy matched measurement; other magnets' are untested."}, "notes": ["The slab was started in the crystal's magnetic order, and no other was tried at the face.", "Its f electrons can settle in other orbitals than the crystal's, which isn't checked directly. In our tests that moved a metal's surface energy by about 0.1 J/m², and made an oxide's far too high.", "The surface stress is rough: in our test on one face of a metal, it went from 0.8 to 1.9 N/m with the mesh and the thickness.", "The moments are sizes, for each element's outermost atoms, however deep those lie. Each is within a sphere whose radius is about 0.4 of its atom's shortest bond, so a change in that bond at the face changes the value by that alone.", "The cut leaves half of one plane on each side, and a face that ends in a whole plane can have very different values.", "The slab's two sides end in the same planes, but their atoms may lie differently, so its energy and stress are their means, and any pair of numbers has one for each.", "The slab is bare and stoichiometric. A learned potential (PET-OMat) chose its cut and starting positions, from which r²SCAN relaxed it, with its middle held. A reconstruction may have been missed, and no other thickness was tried.", "The values leave out spin–orbit coupling.", "The remaining notes are on the crystal's structure and ground state.", "r²SCAN binds trivalent Yb too weakly, by about 0.6 eV for each Yb atom beyond its usual error, and divalent YbCl₂ by 0.4, in our tests against measurement. It also puts Yb's filled 4f levels too high, which narrows the gap of a compound of divalent Yb or closes it.", "r²SCAN can give a metal moments that are too large, or that the real one lacks, and can choose the wrong order."], "caution": "Some of these results are doubtful; see the notes after them.", "structure": {"origin_choice": 2, "cell": {"a": 10.935}, "sites": [["Yb", "16c", 0, 0, 0], ["Mn", "8b", 0.375, 0.375, 0.375], ["S", "32e", 0.2469, 0.2469, 0.2469]], "relaxed_in": "r²SCAN", "starting_structure": "a calculated one from the Materials Project", "slab": {"atoms": 56, "thickness_A": 10.9, "surface_cell": {"a": 7.73, "b": 15.46, "gamma": 90.0}}}, "values": {"mean_surface_energy_J_per_m2": 0.61, "work_function_eV": [5.39, 5.41], "mean_tensile_surface_stress_averaged_over_directions_N_per_m": 1.6, "outer_atoms_move_out_from_slab_middle_A": [{"Mn": -1.7}, {"Mn": -1.74}], "moment_within_spheres_of_topmost_atoms_μB": [{"Mn": 4.2, "Yb": 0.62}, {"Mn": 4.24, "Yb": 0.65}], "their_moment_within_spheres_in_the_crystal_μB": [{"Mn": 4.18, "Yb": 0.71}, {"Mn": 4.18, "Yb": 0.71}]}, "ground_state": {"method": "r²SCAN", "program": "dft", "energy_above_hull_meV_per_atom": 54, "magnetic_order": "ferrimagnetic"}, "notes_on_the_results": {"notes": ["Relaxing forms new Mn–S bonds of 2.41 Å in place of severed ones.", "It moves Mn atoms by up to 2.8 Å, so the values are of a face that has rearranged, and may no longer end as it was cut.", "The cut breaks 6.7 Yb–S (2.70 Å) and 3.3 Mn–S (2.42 to 2.43 Å) bonds per nm², for the two new faces together.", "The remaining notes are on the crystal's structure and ground state.", "In its magnetic order, a distortion strains the crystal by up to 0.3%, which is averaged out in the structure that is given.", "With an open 4f shell on Yb, the crystal may really have a gap: in our tests r²SCAN left none in NaYbS₂, to which HSE06 gave 2.2 eV."]}, "run_times": {"this_property": ["The learned potential PET-OMat, first guess at the structure, which DFT may not use (14 atoms): 11 s on 4 vCPUs (AMD EPYC).", "The learned potential PET-OMat, screening and relaxations of candidate slabs, 3 runs (at most 96 atoms): from 80 s (1 face) to 2.4 min (8 faces) on 16 vCPUs, summing to 5.7 min.", "r²SCAN relaxation in a fixed cell, 4 runs (spin-polarised, cell with vacuum): from 13 min (56 atoms, 15 k-points, 13 steps) to 21 min (42 atoms, 20 k-points, 19 steps) on 16 vCPUs (AMD EPYC), summing to 63 min.", "r²SCAN single point, 7 runs (spin-polarised): from 4.5 min (42 atoms, 35 k-points, cell with vacuum) to 20 min (28 atoms, 385 k-points) on 16 vCPUs, summing to 69 min.", "Together these used 37 vCPU-hours.", "These runs were for 4 cuts of its faces together."]}}